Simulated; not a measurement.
{"film": "Mo", "face": "Mo(110)", "precursor": "MoF6", "co_reactants": ["N2H4"], "about": "A calculated cycle of thermal atomic layer deposition (ALD), in growth on one face of the film itself, so it says nothing of nucleation on another material. Its values are calculated, and use a measurement only where they say so. The precursor and the process may never have been tried, and volatility wasn't calculated. * marks an adsorbed species, (g) a gas and (s) a solid. Formulas show which atoms are joined, and no multiple bonds.", "caveat": "In rev-vdW-DF2's tests of this slab with Cl, CO and an adatom, a finer k-mesh than the energies' moved an energy of adsorption by up to 0.03 eV (1.5%), a wider cell (where the site was the same) by 0.02 eV (0.8%), and more held layers by 0.02 eV (0.9%), where the percentages are of those energies' mean size.", "series": ["Thermal ALD on Mo(110) with N2H4, in which the metal's precursor changes", "Thermal ALD on Mo(110) from MoF6, in which the co-reactant changes", "Thermal ALD from MoF6 and N2H4, in which the film or its face changes"], "conditions": "MoF6 at 10 Pa for 2 s, then N2H4 at 100 Pa for 10 s, each followed by 5 s in vacuum.", "method": {"slab": "The slab was cut from the crystal at rev-vdW-DF2's lattice (a = 3.149 Å), and is 6.7 Å thick, with its lowest 50% of atoms held.", "dft": "Plane-wave PAW DFT in our DFT code. Each adsorbed fragment and each step was calculated alone on a slab about 11 to 14 Å wide. Learned potentials proposed poses and paths, and rev-vdW-DF2 gave the structures and the adsorbates' harmonic vibrations. r²SCAN+rVV10, optB88-vdW and RPBE are single points on those. optB88-vdW is close kin to rev-vdW-DF2, so their agreement shows little. RPBE has no dispersion, and can leave a molecule unbound on those structures, which acts as a false barrier to its landing, so its kinetics means little for bulky precursors.", "network": "The steps were listed by rule: the loss of each ligand, the scissions of small fragments, chosen transfers of H and of ligands, and the ways to volatile products. A step outside that list may be faster. A metal complex or silane that any of our cycles doses is taken only in the pose in which it lands, even where a step makes it on the face. Some have a form that is lower by 0.2 to about 2 eV, so such a step can be far too slow.", "rates": "Harmonic transition-state theory, on the adsorbates' own modes less a saddle's lowest, with those under 50 cm⁻¹ raised to that, and ideal gases with their full entropy. There's no tunnelling, and equivalent paths count once. Diffusion and a molecule's landing in its adsorbed state are assumed to have no barrier. An atom joins or leaves a solid, with no barrier, as a bare adatom. On a flat face a lone one usually lies well above the solid, so the last ligand may leave more easily at a real step or island. A metal atom can also do so with one of the face's O, as at a kink, and in a further run with one halogen. Either can give etching, which may or may not be real. Where DFT's layers of a compound film's own elements, or of Al or Zn, gather into islands, atoms also pass straight between those and the solids, which can speed etching as well as growth, though a step's values are a lone adatom's. Other atoms first have to leave theirs.", "simulation": "Our own mean-field rate equations, with 15 sites a nm² and nothing fitted to measurements, ran from the clean face for up to 100 cycles. Residues can go on building up for thousands, so even a growth that isn't marked as still changing may later fall, or stop. By-products never return, one with a metal, Si or B but no C or H leaves no faster than its vapour pressure in that functional allows (where it isn't also a reactant, and the calculated solids and 100 Pa of O2 can make it up; RPBE's is often many powers of ten above the others', and can give false etching), and the face keeps its structure. In a cycle, residues stay on top and block the face, and a solid that their chemical potentials favour is only noted. The precursor was also run by itself, on the steps that all its cycles on this face share, and once more with its metal's carbides, nitrides, oxides and phosphides free to grow and one atomic layer of the film within reach. Any carbon of its own can also become graphite, with no barrier, in a third such run, and in no other. In those three its own O, and its N except on a nitride, are crowded as its other fragments are. No other solid has a surface of its own, so the model can miss the growth of an oxide that ends a real window. The cycles ended sooner only where they repeated exactly, or were very slow to integrate. Any others are marked as still changing if their deposit varied by over 5% plus 0.005 atoms a nm² in the last 30, unless they swing. A swing's mean can depend on the time steps. Bare foreign adatoms that are under 1e-20 a site name no solid, unless the face also holds islands of them, or bare carbon chains.", "crowding": "A fragment's binding weakens as in DFT's layers of it, or of one with the same two or more atoms other than H, and steeply beyond the densest, which a small cell can make too sharp for a large ligand. Any other, and NH3, is raised by the layer's spreading pressure times its van der Waals footprint, and if it's volatile by at most its binding. Any attraction in DFT's layers is left out, unless single atoms gather into islands. A gas with a calculated vapour pressure counts as volatile above 1e-4 Pa, a sharp switch that can itself start or stop the growth. Only this cycle's own layers lend their curves, so another cycle on this face may crowd the same fragment differently. A molecule that may lie on top of the layer takes almost no room, so one that evaporates slowly can pile up past a layer. A metal complex's saddle is raised as its reactants are, and any other by the mean of its two sides. There are no hydrogen bonds between unlike species, so NH3 and H2O are hindered too much. In 5678 of our rev-vdW-DF2 calculations of a fragment or a saddle in a layer of another, made after this rule was chosen, the mean rise was 0.52 eV, and 0.80 eV by this rule, whose mean error was 0.50 eV (77% of the rises' mean size). 40% of those layers were of O, CO, Cl or F, and 75% on pure metals. A full layer can jam, since a step's products need their whole size in it, which can give a false lack of growth. Growth can be very sensitive to those sizes: making one residue 7% smaller cut one cycle's a hundredfold, and giving fragments that differ only in H their own sizes, in place of one, moved some onsets by over 200 K, in several functionals alike. The model also assumes that H crowds only H, that bare metal atoms crowd only each other, that a co-reactant's own O, N, halogen, Si, B, Al or Zn species crowd only each other (but for O beside a halide or oxide precursor), and that all the rest crowd each other. In DFT's layers those groups do crowd each other. The assumption stands in for a real layer's defects and for reactions on top of it, so the groups' amounts can add up to more than a real face holds. One further run has a single group."}, "checks_against_measurements": ["This model missed our pass mark against published processes (70% of each outcome right, and temperatures within 50 K, better than guessing their median and 75% in order). So did an earlier version, whose cases guided its changes. It ran at its own doses, on flat faces, and is fitted to no case, but wasn't built blind to any. Growth counted, self-limited or not, at any temperature that the paper tried, unless one foreign solid stayed favoured. The figures are rev-vdW-DF2's. Its new cases are too few for a pass. Of 6 processes that grew the metal, it grew it in 3, but all of those are just old cases with one more dose. In 6 that grew an oxide or a nitride, it grew no metal, but nothing else either. For 7 precursors, its temperatures of decomposition were a mean 219 K from the published ones (42% of the absolute temperature; +162 K with its sign), or 120 K (23%; +40 K) if their carbon can become graphite, against 85 K for guessing their median. Many of the published ones are only upper bounds, and one is disputed. On the old cases, which are no test of the changes, it grew the metal in 19 of the 24 that did (RPBE in 4, and rev-vdW-DF2 in 2 if every adsorbate crowds every other), and wrongly in 3 of the 11 that didn't. It was off by 78 K (16%; +58 K) in 18 lowest reported temperatures of growth, against 47 K for guessing, and by 267 K (50%; +255 K) in 8 of decomposition, or 126 K (24%; +37 K) with graphite, against 86 K. Temperatures outside 50 to 650 °C count as those ends, and without graphite 9 of the 15 precursors didn't decompose below 650 °C. Most of the processes that grew the metal burn the ligands of Ru, Rh or Ir, and none confirms the model's growth from a chloride, or of a silicide or an aluminide.", "Against the tabulated enthalpies of 26 whole reactions of 12 precursors (halides, carbonyls and RuO₄), for each molecule of precursor, the mean absolute error was 1.57 eV (47% of the mean size) in rev-vdW-DF2, 1.59 (47%) in r²SCAN+rVV10, 1.94 (57%) in optB88-vdW and 1.76 (52%) in RPBE. Every one was too far uphill in every method, so the methods' spread doesn't show this error. VASP repeated three of them in all but RPBE, and was a further 0.05 to 0.36 eV uphill (2% to 13% of the error). In rev-vdW-DF2, 93 differences between them of over 0.3 eV (5.1 on average) were 15% off, and 95% had the right sign. So rev-vdW-DF2 missed our pass mark (0.5 eV and 15%). For 3 that burn two precursors' ligands, the mean absolute error was 5.53 eV (8.9% of the mean size) in rev-vdW-DF2, 4.46 (7.1%) in r²SCAN+rVV10, 5.67 (9.1%) in optB88-vdW and 4.88 (7.8%) in RPBE. So rev-vdW-DF2 missed our pass mark (the same).", "Against 15 barriers of small molecules on Ru, Rh, Ir and NiAl, derived from measurements (three are those of functionals that match molecular beams, one of them RPBE), the mean absolute error was 0.41 eV (46% of the mean size) in rev-vdW-DF2, 0.50 (55%) in r²SCAN+rVV10, 0.35 (39%) in optB88-vdW and 0.16 (18%) in RPBE. On average rev-vdW-DF2 put the 7 from the gas 0.56 eV (77%) too low, the 5 splittings on the surface 0.29 eV (31%) too low and the 3 recombinations 0.28 eV (22%) too high. In rev-vdW-DF2, 29 differences between them of over 0.2 eV (0.87 on average) were 58% off, and 86% had the right sign. So rev-vdW-DF2 missed our pass mark (0.2 eV and 25%, with differences under 50% off and 85% right in sign). RPBE met it. Trends between faces are barely tested. No measured case had a halogen, a precursor or a large ligand, or was on Mo or a silicide.", "Against 9 binding energies of H, O and small molecules on Ru, Rh and Ir, derived from measurements, the mean absolute error was 0.33 eV (29% of the mean size) in rev-vdW-DF2, 0.49 (43%) in r²SCAN+rVV10, 0.33 (29%) in optB88-vdW and 0.29 (25%) in RPBE. In rev-vdW-DF2, all of them were too strong. RPBE's error is mostly that of NH₃ and two alkanes, which it binds too weakly or not at all. In rev-vdW-DF2, 7 differences between them of over 0.2 eV (0.61 on average) were 25% off, and 100% had the right sign. So rev-vdW-DF2 missed our pass mark (0.2 eV and 25%, with differences under 50% off and 85% right in sign). Trends between faces are barely tested. No measured case had a halogen, a precursor or a large ligand, or was on Mo or a compound."], "this_network": {"fragments": 22, "steps": {"with a saddle": 30, "dropped, since a fragment of theirs falls apart by itself": 1, "left out for want of a value": 1}, "layers": 6, "left_out": ["MoF6* + H* → MoF5* + HF*"]}, "how_steps_are_given": "Each functional's list is the reaction energy and the barrier (electronic, in eV), and log10 of the rate constant per second at 200, 300 and 400 °C. All are for the bare face, and count from reactants that lie apart, so crowding changes them. A rate is the constant times each reactant's coverage, and a landing's is for one site at its dose's pressure. The bonds and the prefactor are rev-vdW-DF2's, and the prefactor goes with the electronic barrier at 300 °C. The lists of fastest steps rank only scissions, chosen transfers and desorption, and not additions or most other reverse steps, which may be faster.", "cycle": {"simulation": "rev-vdW-DF2's at 450 °C", "outcome": "self-limited growth, with solid Mo2N favoured", "its last cycle's balance for each Mo atom, to two figures, without traces but with side reactions, which an endless supply of gas can make huge": "1.3 MoF6(g) + 52 N2H4(g) → Mo(s) + 0.31 MoF5(g) + 100 H2(g) + 52 N2(g) + 6.3 HF(g)", "doubt": "For its gases to leave at 450 °C, the model's crowding has to weaken their binding: MoF5's by at least 1.1 eV. On a real face they may stay, or react in another way.", "route": "One closed route along that cycle's net flows, for one unit of Mo. Others run beside it, so its net reaction needn't be the balance.", "net": {"reaction": "MoF6(g) + 3/2 N2H4(g) → Mo(s) + 3/2 N2(g) + 6 HF(g)", "electronic energy, and free energy at 200, 300 and 400 °C with each gas at 1 bar, in eV": {"rev-vdW-DF2": [1.12, -2.59, -3.28, -3.99], "r²SCAN+rVV10": [1.45, -2.26, -2.95, -3.66], "optB88-vdW": [1.37, -2.34, -3.03, -3.74], "RPBE": [0.53, -3.17, -3.87, -4.57]}, "agreement": "The functionals agree on the sign at 300 °C, where they differ by up to 0.92 eV, or 28% of its mean size.", "by_other_methods": {"about": "Enthalpy at 298 K, partly from measurement. The gases and the solid's free atoms are in each method, in Gaussians, with rev-vdW-DF2's vibrations. The atoms condense by their elements' measured enthalpies of sublimation (CRC Handbook, 2000), and a compound forms from its elements in rev-vdW-DF2. It has no spin–orbit coupling, whose lowering of a heavy atom would put deposition further downhill. No rate or simulation uses it. Against the tabulated enthalpies of 12 reductions of gaseous halides and oxides by H₂, the mean absolute error was 0.46 eV (20% of the mean size) in ωB97M-V, 0.55 (23%) in ωB97M(2) and 0.35 (15%) in CCSD(T). So ωB97M-V missed our pass mark (0.5 eV and 15%). On the 26 reactions by which the slabs' methods were checked, the mean absolute error was 0.72 eV (21% of the mean size) in ωB97M-V, 0.85 (25%) in ωB97M(2) and 0.32 (9.4%) in CCSD(T). On the 3 that burn ligands, the mean absolute error was 1.68 eV (2.7% of the mean size) in ωB97M-V, 1.68 (2.7%) in ωB97M(2) and 0.32 (2.1%) in CCSD(T) (on the 1 that gave a value). No scored case had Rh or Ir.", "enthalpy_at_25_°C_eV": {"CCSD(T)": -2.55, "ωB97M-V": -1.75, "ωB97M(2)": -1.62}}}, "doses": [{"dose": "MoF6", "sum": "MoF6(g) → Mo(s) + 6 F*", "steps": [{"step": "MoF6(g) → MoF6*", "rev-vdW-DF2": [-2.59, 0.0, 3.7, 3.7, 3.7], "r²SCAN+rVV10": [-3.37, 0.0, 3.7, 3.7, 3.7], "optB88-vdW": [-2.81, 0.0, 3.7, 3.7, 3.7], "RPBE": [-1.46, 0.0, 3.7, 3.7, 3.7]}, {"step": "MoF6* → MoF5* + F*", "rev-vdW-DF2": [-1.88, 6.2, 7.4, 8.3], "r²SCAN+rVV10": [-1.93, 0.56, 7.2, 8.2, 9.0], "optB88-vdW": [-1.82, 0.61, 6.7, 7.8, 8.6], "RPBE": [-1.62, 0.3, 10.0, 10.5, 10.9], "bonds_at_the_saddle": "Mo–F 3.35 Å", "log10_prefactor": 13.1}, {"step": "MoF5* → MoF4* + F*, with no saddle by assumption", "note": "Many starts of MoF5* fell apart as they relaxed on the learned potential PET-MAD, so the simulation lets it split and rejoin with no saddle, beside any path that has one. DFT didn't test that.", "reaction_energy_eV": {"rev-vdW-DF2": -0.63, "r²SCAN+rVV10": -0.6, "optB88-vdW": -0.64, "RPBE": -0.44}}, {"step": "MoF4* → MoF3* + F*", "rev-vdW-DF2": [-0.1, 0.51, 7.5, 8.5, 9.1], "r²SCAN+rVV10": [-0.07, 0.53, 7.3, 8.3, 9.0], "optB88-vdW": [-0.1, 0.49, 7.7, 8.6, 9.3], "RPBE": [-0.23, 0.56, 7.0, 8.0, 8.7], "bonds_at_the_saddle": "Mo–F 2.97 Å", "log10_prefactor": 12.9}, {"step": "MoF3* → MoF2* + F*", "rev-vdW-DF2": [-0.44, 0.35, 9.0, 9.7, 10.1], "r²SCAN+rVV10": [-0.51, 0.34, 9.2, 9.8, 10.2], "optB88-vdW": [-0.47, 0.33, 9.2, 9.8, 10.3], "RPBE": [-0.25, 0.53, 7.1, 8.1, 8.8], "bonds_at_the_saddle": "Mo–F 2.26 Å", "log10_prefactor": 12.8}, {"step": "MoF2* → MoF* + F*", "rev-vdW-DF2": [0.3, 0.93, 4.0, 5.7, 6.9], "r²SCAN+rVV10": [0.25, 0.94, 3.9, 5.6, 6.8], "optB88-vdW": [0.3, 0.93, 4.0, 5.7, 7.0], "RPBE": [0.15, 0.79, 5.5, 6.9, 8.0], "bonds_at_the_saddle": "Mo–F 2.29 Å", "log10_prefactor": 13.9}, {"step": "MoF* → Mo* + F*", "rev-vdW-DF2": [0.16, 0.58, 6.5, 7.6, 8.3], "r²SCAN+rVV10": [0.12, 0.62, 6.1, 7.2, 8.0], "optB88-vdW": [0.13, 0.55, 6.8, 7.8, 8.5], "RPBE": [0.41, 0.72, 5.0, 6.3, 7.3], "bonds_at_the_saddle": "Mo–F 2.80 Å", "log10_prefactor": 12.7}, {"step": "Mo* → Mo(s)", "reaction_energy_eV": {"rev-vdW-DF2": -1.12, "r²SCAN+rVV10": -1.18, "optB88-vdW": -1.03, "RPBE": -0.99}}]}, {"dose": "N2H4", "sum": "3/2 N2H4(g) + 6 F* → 3/2 N2(g) + 6 HF(g)", "steps": [{"step": "N2H4(g) → N2H4*", "times": "3/2", "rev-vdW-DF2": [-1.73, 0.0, 5.2, 5.1, 5.1], "r²SCAN+rVV10": [-1.88, 0.0, 5.2, 5.1, 5.1], "optB88-vdW": [-1.71, 0.0, 5.2, 5.1, 5.1], "RPBE": [-0.91, 0.0, 5.2, 5.1, 5.1]}, {"step": "N2H4* → NH2NH* + H*", "times": "3/2", "rev-vdW-DF2": [-1.25, 0.58, 8.2, 9.0, 9.6], "r²SCAN+rVV10": [-1.34, 0.59, 8.1, 8.9, 9.5], "optB88-vdW": [-1.24, 0.63, 7.7, 8.6, 9.2], "RPBE": [-1.12, 0.69, 7.0, 8.0, 8.7], "bonds_at_the_saddle": "N–H 1.30 Å", "log10_prefactor": 14.1}, {"step": "NH2NH* → NHNH* + H*", "times": "3/2", "rev-vdW-DF2": [-0.79, 0.97, 5.1, 6.6, 7.6], "r²SCAN+rVV10": [-0.88, 1.0, 4.8, 6.3, 7.4], "optB88-vdW": [-0.76, 1.02, 4.6, 6.1, 7.3], "RPBE": [1.1, 3.8, 5.5, 6.7], "bonds_at_the_saddle": "N–H 1.45 Å", "log10_prefactor": 15.1}, {"step": "NHNH* → 2 NH*", "times": "3/2", "rev-vdW-DF2": [-2.44, 0.22, 11.5, 11.9, 12.1], "r²SCAN+rVV10": [-2.61, 0.25, 11.3, 11.7, 12.0], "optB88-vdW": [-2.48, 0.2, 11.8, 12.1, 12.3], "RPBE": [-2.42, 0.23, 11.4, 11.8, 12.1], "bonds_at_the_saddle": "N–N 1.80 Å", "log10_prefactor": 13.9}, {"step": "NH* → H* + N*", "times": "3", "rev-vdW-DF2": [-0.2, 1.16, 2.6, 4.5, 5.9], "r²SCAN+rVV10": [-0.25, 1.21, 2.1, 4.1, 5.5], "optB88-vdW": [-0.2, 1.22, 2.0, 4.0, 5.4], "RPBE": [-0.2, 1.19, 2.4, 4.3, 5.7], "bonds_at_the_saddle": "N–H 1.30 Å", "log10_prefactor": 14.8}, {"step": "F* + H* → HF*", "times": "6", "rev-vdW-DF2": [1.68, 1.78, -4.8, -1.6, 0.7], "r²SCAN+rVV10": [1.88, 1.99, -7.1, -3.4, -0.9], "optB88-vdW": [1.73, 1.84, -5.5, -2.2, 0.2], "RPBE": [1.46, 1.62, -3.2, -0.2, 1.9], "bonds_at_the_saddle": "F–H 1.16 Å", "log10_prefactor": 14.1}, {"step": "HF* → HF(g)", "times": "6", "rev-vdW-DF2": [0.32, 0.32, 10.9, 11.4, 11.7], "r²SCAN+rVV10": [0.41, 0.41, 9.9, 10.6, 11.0], "optB88-vdW": [0.32, 0.32, 10.8, 11.3, 11.6], "RPBE": [0.05, 0.05, 13.0, 13.1, 13.1], "log10_prefactor": 14.2}, {"step": "2 N* → N2*", "times": "3/2", "rev-vdW-DF2": [1.97, 2.59, -13.7, -8.9, -5.6], "r²SCAN+rVV10": [2.1, 2.78, -15.8, -10.7, -7.0], "optB88-vdW": [2.07, 2.63, -14.1, -9.3, -5.8], "RPBE": [2.01, 2.6, -13.8, -9.0, -5.6], "bonds_at_the_saddle": "N–N 1.82 Å", "log10_prefactor": 13.8}, {"step": "N2* → N2(g)", "times": "3/2", "rev-vdW-DF2": [1.61, 1.61, -0.6, 2.4, 4.4], "r²SCAN+rVV10": [1.8, 1.8, -2.6, 0.7, 3.0], "optB88-vdW": [1.5, 1.5, 0.6, 3.3, 5.2], "RPBE": [0.78, 0.78, 8.3, 9.7, 10.6], "log10_prefactor": 16.5}]}]}, "competing_reactions": {"fastest_steps_of_each_reactant_and_ligand": {"MoF6*": [{"step": "MoF6* → MoF5* + F*", "values": "as above"}, {"step": "MoF6* → MoF6(g)", "rev-vdW-DF2": [2.59, 2.59, -11.7, -7.1, -3.8], "r²SCAN+rVV10": [3.37, 3.37, -20.0, -13.9, -9.7], "optB88-vdW": [2.81, 2.81, -14.0, -8.9, -5.4], "RPBE": [1.46, 1.46, 0.3, 2.9, 4.6], "log10_prefactor": 15.7}], "N2H4*": [{"step": "N2H4* → 2 NH2*", "rev-vdW-DF2": [-2.65, 0.28, 11.2, 11.6, 11.9], "r²SCAN+rVV10": [-2.78, 0.39, 10.0, 10.7, 11.1], "optB88-vdW": [-2.7, 0.24, 11.6, 12.0, 12.2], "RPBE": [-2.57, 0.27, 11.3, 11.7, 12.0], "bonds_at_the_saddle": "N–N 1.79 Å", "log10_prefactor": 14.1}, {"step": "N2H4* → NH2NH* + H*", "values": "as above"}, {"step": "N2H4* + F* → NH2NH* + HF*", "rev-vdW-DF2": [0.43, 0.77, 5.3, 6.5, 7.4], "r²SCAN+rVV10": [0.54, 0.85, 4.5, 5.8, 6.8], "optB88-vdW": [0.49, 0.81, 4.8, 6.1, 7.1], "RPBE": [0.34, 0.8, 5.0, 6.3, 7.2], "bonds_at_the_saddle": "N–H 1.47 Å, H–F 1.08 Å", "log10_prefactor": 13.3}, {"step": "N2H4* → N2H4(g)", "rev-vdW-DF2": [1.73, 1.73, -0.6, 2.5, 4.6], "r²SCAN+rVV10": [1.88, 1.88, -2.1, 1.2, 3.5], "optB88-vdW": [1.71, 1.71, -0.3, 2.6, 4.7], "RPBE": [0.91, 0.91, 8.2, 9.7, 10.7], "log10_prefactor": 17.7}]}, "the_precursor_alone": {"about": "One dose and purge of the precursor on the clean face at 400 °C, in rev-vdW-DF2's simulation.", "gases_given_off_less_taken_up_per_nm2": {"MoF6(g)": -2.5, "MoF5(g)": 0.13, "MoF4(g)": 0.0062}, "left_on_each_nm2": {"F*": 14}, "one_of_its_routes": "MoF6(g) → Mo(s) + 6 F*", "steps": [{"step": "MoF6(g) → MoF6*", "values": "as above"}, {"step": "MoF6* → MoF5* + F*", "values": "as above"}, {"step": "MoF5* → MoF4* + F*, with no saddle by assumption", "values": "as above"}, {"step": "MoF4* → MoF3* + F*", "values": "as above"}, {"step": "MoF3* → MoF2* + F*", "values": "as above"}, {"step": "MoF2* → MoF* + F*", "values": "as above"}, {"step": "MoF* → Mo* + F*", "values": "as above"}, {"step": "Mo* → Mo(s)", "values": "as above"}]}, "by_thermodynamics": {"about": "Each reactant's most favourable overall reaction by itself or with the film, whatever its rate, among the calculated solids and this network's gases, by rev-vdW-DF2's free energy at 300 °C.", "MoF6": "none", "N2H4": {"reaction": "4 Mo(s) + N2H4(g) → 2 Mo2N(s) + 2 H2(g)", "electronic energy, and free energy at 200, 300 and 400 °C with each gas at 1 bar, in eV": {"rev-vdW-DF2": [-2.49, -3.43, -3.52, -3.62], "r²SCAN+rVV10": [-2.29, -3.23, -3.32, -3.42], "optB88-vdW": [-2.59, -3.53, -3.63, -3.73], "RPBE": [-1.28, -2.22, -2.32, -2.42]}, "agreement": "The functionals agree on the sign at 300 °C, where they differ by up to 1.31 eV, or 41% of its mean size."}}, "decomposition_in_the_gas": {"method": "Single points in Gaussian bases in our DFT code, on PBE0-D3(BJ) structures, for the single steps that a search with the learned potential OrbMol-v2 found likeliest. Saddles have transition-state theory's rates, and bonds that break without one a ceiling, from rejoining at every collision. The rates are for 10 Pa of the vapour in 100 Pa of N2, and are forward ones alone, so less is lost where the products rejoin. Surfaces, chains and routes of several steps aren't counted, and can be far faster. Against 5 measured rates of silanes' and aluminium alkyls' eliminations at high pressure, the rates were off by a mean factor of 18.1 in ωB97M-V, 19.8 in PBE0-D3(BJ) and 86.0 in r²SCAN-D4. As free-energy barriers, in ωB97M-V, 8 differences between them of over 0.2 eV (0.68 on average) were 29% off, and 100% had the right sign. So ωB97M-V missed our pass mark (tenfold, with differences under 50% off and 85% right in sign). No transition metal's rate was checked, nor the slowing at low pressure. These rates aren't in the simulation.", "MoF6": {"fastest_at_400_°C": "MoF6 → MoF5 + F", "log10 of a ceiling on the calculated channels' forward rate per second at 200, 300 and 400 °C": {"ωB97M-V": [-19.4, -12.8, -8.2], "PBE0-D3(BJ)": [-20.0, -13.2, -8.6], "r²SCAN-D4": [-26.0, -18.2, -12.8], "ωB97M(2)": [-21.4, -14.5, -9.6], "CCSD(T)": [-19.9, -13.2, -8.6]}}, "N2H4": {"fastest_at_400_°C": "N2H4 → 2 NH2", "doubts": ["The total lacks N2H4 → NHNH + H2, which has no rate but may be faster."], "log10 of a ceiling on the calculated channels' forward rate per second at 200, 300 and 400 °C": {"ωB97M-V": [-16.7, -11.6, -8.0], "PBE0-D3(BJ)": [-16.1, -11.1, -7.6], "r²SCAN-D4": [-13.5, -9.0, -5.9], "ωB97M(2)": [-16.8, -11.7, -8.1], "CCSD(T)": [-15.6, -10.7, -7.3]}}}}, "simulated_growth": {"about": "Simulated every 25 °C. Growth is the metal's atoms a nm² in the last cycle, and counts from 0.15. It's unlimited, as in chemical vapour deposition, if it's over 30 or if a dose of the precursor by itself still deposits over a quarter as much after 200 to 1,900 s of it, on the shared steps, which lack any traps or routes that this cycle's add. That deposit may then still be changing, by tenfold or more. What one reactant deposits otherwise is named at about that share, and etching is a net loss of the metal. Such rates assume an endless supply of gas. Self-limited growth needn't be saturated, since the cycle may clear the residues that stop a reactant by itself. A window is where growth is self-limited, the metal's share of the deposit is within 9 at.% of the film's, the precursor doesn't go on depositing with its residues, and no foreign solid is named. One is named only if it's favoured at the end of every dose (in unlimited growth, of the precursor's), among the elements and the incomplete set of compounds, nearly all binary, that were calculated. The face also has to hold over one atom a nm² of each of its foreign elements, even if only in whole ligands, so a solid may be favoured within a window too. Of several, the one that gains most for each of its atoms is named, though another may be more stable. All four functionals put every checked deposition from a halide, a carbonyl or RuO4 too far uphill, by about half of its enthalpy's mean size, so a lack of growth, or etching, may be false even where they agree.", "doubt": "Up to 400 °C the film is etched as MoF4 in only some functionals (325 to 400 °C in RPBE), so that may be their error. Near or below the simulated amounts of NH* and N*, DFT's layers rebuild the face or react, so their saturation is unsure, and a real face may go on reacting.", "rev-vdW-DF2": {"outcomes": {"50 to 425 °C": "no growth of Mo, with solid MoN favoured", "450 °C": "self-limited growth, with solid Mo2N favoured", "475 to 650 °C": "self-limited growth"}, "°C": [100, 150, 200, 250, 300, 350, 400], "Mo in a cycle": [0, 0, 0, 0, 0, 0, 0.034], "Mo from the precursor alone": [0, 0, 0, 0, 0, 0, 0], "at_400_°C_where_the_cycles_give_no_growth": {"left_on_each_nm2": {"F*": 14, "N*": 9.2}, "most_limiting_step": "F* + H* → HF*, in the dose and purge of N2H4. Its barrier on the bare face is 1.78 eV. Made ten times faster both ways, it raises the growth a few cycles later from 0.034 to 0.25, the most of 23 tried that pile up no residue. Over the last 20 of 200 more cycles the mean growth is 0.25 with that haste, and 0.034 without."}}, "r²SCAN+rVV10": {"outcomes": {"50 to 475 °C": "no growth of Mo, with solid MoN favoured", "500 °C": "no growth of Mo", "525 to 650 °C": "self-limited growth"}, "°C": [100, 150, 200, 250, 300, 350, 400], "Mo in a cycle": [0, 0, 0, 0, 0, 0, 0], "Mo from the precursor alone": [0, 0, 0, 0, 0, 0, 0], "at_400_°C_where_the_cycles_give_no_growth": {"left_on_each_nm2": {"F*": 14, "N*": 11}, "most_limiting_step": "MoF* → Mo* + F*, in the dose and purge of MoF6. Its barrier on the bare face is 0.62 eV. Made ten times faster both ways, it raises the growth a few cycles later from -1e-07 to 1.1e-06, the most of 23 tried that pile up no residue. Over the last 20 of 200 more cycles the mean growth is 1.1e-06 with that haste, and -1.1e-07 without. It makes a bare adatom, which real growth may not need."}}, "optB88-vdW": {"outcomes": {"50 to 400 °C": "no growth of Mo, with solid MoN favoured", "425 to 450 °C": "no growth of Mo, with solid Mo2N favoured", "475 °C": "no growth of Mo", "500 to 650 °C": "self-limited growth"}, "°C": [100, 150, 200, 250, 300, 350, 400], "Mo in a cycle": [0, 0, 0, 0, 0, 0, 0], "Mo from the precursor alone": [0, 0, 0, 0, 0, 0, 0], "at_400_°C_where_the_cycles_give_no_growth": {"left_on_each_nm2": {"F*": 14, "N*": 8.5}, "most_limiting_step": "F* + H* → HF*, in the dose and purge of N2H4. Its barrier on the bare face is 1.84 eV. Made ten times faster both ways, it raises the growth a few cycles later from 0.0012 to 0.02, the most of 24 tried that pile up no residue. Over the last 20 of 200 more cycles the mean growth is 0.02 with that haste, and 0.0012 without."}}, "RPBE": {"outcomes": {"50 °C": "no growth of Mo, with solid MoF3 favoured", "75 to 175 °C": "no growth of Mo, with solid MoN favoured", "200 to 250 °C": "no growth of Mo, with solid MoF3 favoured", "275 °C": "no growth of Mo, with solid Mo2N favoured", "300 °C": "no growth of Mo", "325 to 650 °C": "etching"}, "°C": [100, 150, 200, 250, 300, 350, 400], "Mo in a cycle": [0, 0, 0, 0, 0, -0.64, -0.71], "Mo from the precursor alone": [0, 0, 0, 0, 0, 0, 0], "at_300_°C_where_the_cycles_give_no_growth": {"left_on_each_nm2": {"F*": 14, "N*": 8.1}}}, "rev-vdW-DF2, if every adsorbate crowds every other": {"50 °C": "no growth of Mo, with solid Mo2N favoured", "75 to 150 °C": "no growth of Mo, with solid MoN favoured", "175 to 400 °C": "no growth of Mo, with solid MoF3 favoured", "425 to 450 °C": "no growth of Mo", "475 to 500 °C": "no growth of Mo, with solid MoN favoured", "525 to 575 °C": "no growth of Mo", "600 to 650 °C": "etching"}, "rev-vdW-DF2, if a metal atom can join or leave the film with one halogen, as at a kink": {"50 to 425 °C": "no growth of Mo, with solid MoN favoured", "450 °C": "self-limited growth, with solid Mo2N favoured", "475 to 575 °C": "self-limited growth", "600 to 650 °C": "etching"}}, "one_simulated_cycle": {"about": "Cycle 12 of rev-vdW-DF2's simulation at 450 °C, on each nm². Only the largest amounts are given.", "doses": [{"dose": "MoF6", "gases_given_off_less_taken_up": {"MoF6(g)": -0.37, "MoF5(g)": 0.086, "N2(g)": 0.039}, "left_after_its_purge": {"F*": 14, "N*": 7.9}}, {"dose": "N2H4", "gases_given_off_less_taken_up": {"H2(g)": 28, "N2H4(g)": -14, "N2(g)": 14, "HF(g)": 1.8}, "left_after_its_purge": {"F*": 13, "N*": 8.0}}]}, "simulated_window_up_to_400_°C": {"rev-vdW-DF2": "none", "r²SCAN+rVV10": "none", "optB88-vdW": "none", "RPBE": "none", "agreement": "No functional has one.", "rev-vdW-DF2, if every adsorbate crowds every other": "none", "rev-vdW-DF2, if the steps whose tops weren't found have no barrier": "none", "rev-vdW-DF2, if a metal atom can join or leave the film with one halogen, as at a kink": "none"}}